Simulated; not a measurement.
{"film": "amorphous In–Ga–Zn oxide (In:Ga:Zn = 1:2:1)", "defect": "an oxygen vacancy", "method": "Plane-wave PAW DFT in VASP 6.6.1, with the potentials In_d, Ga_d_GW, Zn, O and H, at 450 eV, in a periodic amorphous cell of about 72 metal atoms, made self-consistent at the one k-point (¼, ¼, ¼). Each run begins with a rough one in PBEsol, which in a charged cell gives a BRMIX warning, as it starts from neutral atoms. Every run is a single point at a structure that r²SCAN relaxed in our DFT code, in a cell that a learned potential had quenched. A defect's structure is a minimum from a search about one site. It needn't be the lowest there, nor its charge the stable one. The cell has one defect for about 100 O, and a uniform background cancels any charge. Its O are matched to the perfect film's by the least movement, which also names any vacant site, and a distance from the defect is from the nearest of that site and its H. r²SCAN and LAK are meta-GGAs, and HSE06 is a screened hybrid. A hyperfine coupling, as ESR or ENDOR sees it, is between the cell's one unpaired electron and a nucleus, with the atoms at rest, scalar relativity and no spin–orbit coupling. It has an isotropic (Fermi contact) part and a dipolar one, and its principal values include both. The core's polarisation is included for O, and left out for the metals. The nuclear g-factors are 5.586 for ¹H, −0.758 for ¹⁷O, 1.231 for ¹¹⁵In, 1.344 for ⁶⁹Ga and 0.350 for ⁶⁷Zn, from PySCF's table. An atom's spin is that within its own sphere, so the atoms' spins add up to less than one, and H's small sphere holds only about 37% of a neutral H atom's. The spread is the share of the atoms over which the spin lies, by the participation ratio of their spins' sizes. The pattern's standard deviation is that in field of all the ESR lines together, resolved splittings included, from the couplings of all the cell's In, Ga and H, taken as those isotopes, over all directions, at a g of 2 and in a much greater field. It isn't one line's width, and where one nucleus gives most of it, ESR may see separate lines. In, Ga and Zn count as bonded to O within 2.65, 2.35 and 2.5 Å, and to H within 2.45, 2.2 and 2.25, and H to O within 1.3.", "film's_making": "The film is modelled by 8 cubic, periodic and stoichiometric cells of 171 atoms, with no surface and no hydrogen of their own. A learned potential cooled each from a melt, at 10 K/ps from 1,900 to 700 K, at no pressure. r²SCAN relaxed the cells to zero pressure, though a cube keeps a shear stress of about 1 GPa, and aged them: it put a vacancy (neutral, and +2) or a proton at each O, or a hydride beside each metal atom, relaxed, undid that and relaxed again, and kept any form that was over 0.04 eV lower with no O–O or metal–metal bond. A wider search can still find lower ones. A sputtered or ALD film isn't made so, and its structure may differ.", "known_errors": "Such a form is almost never the stable one, and many sites have none. Of about 2,100, 99% lay over the mean of the two neighbouring charges in HSE06, and a neutral H atom by 1.7 to 3.2 eV. In eight small radicals in r²SCAN, each element's largest principal values were on average within 3% of those of PySCF with all electrons. In another, whose spin lies in a p orbital of O, r²SCAN's isotropic part there was 50% too large, and HSE06's 4%. At a Zn with spin in its d shell, the core's term that is left out can exceed the isotropic coupling. In six defects' cells in r²SCAN, four k-points moved the largest isotropic coupling by at most 3%, though in three the gap closed, so a larger cell, which wasn't tried, might not hold the electron so. LAK's and HSE06's values are at r²SCAN's structure, and would differ at their own. No second code has repeated a film.", "lab_check": "Against the largest principal values at ten nuclei, of interstitial Zn in ZnSe, H in CaF₂, muonium in MgO and the radicals ZnH, GaO and InO, HSE06's median miss was 5%, with eight within 30%, which passes our bars of 15% and three quarters. r²SCAN's was 5%, and LAK's 6%. But the only Ga and In among them, in GaO and InO, were 46 and 68% too small in HSE06, 30 and 44% in r²SCAN, and 10 and 12% in LAK. We found no measured coupling of a vacancy, or in a film.", "series": "Hyperfine couplings: oxygen vacancies in amorphous In–Ga–Zn oxide (In:Ga:Zn = 1:2:1)", "cell": {"name": "cell 7, site 159", "atoms_with_no_defect": "In18 Ga36 Zn18 O99", "side_Å": 12.81, "film's_density_g/cm³": 5.66}, "charge": "+1", "metals_about_the_vacant_site_in_the_perfect_film": "Ga2Zn", "atoms_within_4_Å_of_the_defect_or_described_below,_by_their_numbers_in_this_cell,_xyz_in_Å": "the vacant site: 0.00 0.00 0.00; Ga 45: -1.41 -0.40 -0.73; Zn 56: 0.19 -1.98 1.74; Ga 30: 0.89 1.82 -1.74; O 83: -0.46 2.54 -0.74; O 106: -0.77 -1.79 -1.90; O 132: -0.60 -0.42 2.66; O 141: 2.02 -1.43 -1.26; O 122: -2.82 -0.11 0.52; Ga 33: -0.10 2.65 1.10; O 121: 2.40 1.58 -0.86; Ga 40: -2.18 0.39 2.16; O 115: -1.24 -2.83 0.56; O 117: -2.23 0.39 -2.21; O 125: 1.60 2.22 1.72; O 156: -1.64 2.18 2.03; O 161: 0.72 0.81 -3.34; Zn 55: 1.30 -1.25 -3.02; In 15: 3.54 -0.11 -0.76; Ga 20: -0.66 -3.44 -1.05; O 77: 1.74 -3.08 1.06; Ga 39: -4.59 -0.74 0.12; In 11: -0.88 4.16 -2.28; Zn 57: -1.96 -1.71 -3.36", "electrons": "one more than O²⁻, OH⁻, H⁻ and H₂ need", "spin's_spread": {"r²SCAN": 0.025, "LAK": 0.026, "HSE06": 0.022}, "atom_with_the_most_spin_in_its_sphere": {"r²SCAN": "Ga 45", "LAK": "Ga 45", "HSE06": "Ga 45"}, "nuclei,_which_are_any_H_and_the_atoms_with_the_most_spin_or_contact_density": [{"nucleus": "⁶⁹Ga of atom 45", "neighbours": "O at 1.87, 1.91 and 1.92 Å; nearest metal Zn at 2.99 Å", "from_the_defect_Å": 1.64, "in_the_perfect_film": "O at 1.84, 1.91, 1.92, 1.97 and 2.14 Å; nearest metal Ga at 2.92 Å", "moved_from_there_Å": 0.38, "spin_in_s,_p_and_d": {"r²SCAN": "0.159 0.117 0.006", "LAK": "0.165 0.115 0.004", "HSE06": "0.166 0.117 0.009"}, "isotropic_coupling_MHz": {"r²SCAN": 3134, "LAK": 3287, "HSE06": 3231}, "principal_values_MHz": {"r²SCAN": [3062, 3063, 3278], "LAK": [3210, 3211, 3440], "HSE06": [3156, 3158, 3379]}}, {"nucleus": "¹⁷O of atom 106", "neighbours_(and_how_many_O_each_metal_has)": "Ga at 1.86 Å (4 O), Zn at 1.89 Å (5 O), Ga at 1.92 Å (3 O), Zn at 2.41 Å (5 O)", "from_the_defect_Å": 2.72, "in_the_perfect_film": "Ga at 1.86 Å (4 O), Zn at 1.88 Å (5 O), Ga at 1.97 Å (5 O), Zn at 2.17 Å (4 O)", "moved_from_there_Å": 0.17, "spin_in_s,_p_and_d": {"r²SCAN": "0.008 0.053 0.000", "LAK": "0.008 0.056 0.000", "HSE06": "0.009 0.052 0.000"}, "isotropic_coupling_MHz": {"r²SCAN": -74.9, "LAK": -76.4, "HSE06": -76.5}, "principal_values_MHz": {"r²SCAN": [-63.9, -64.1, -96.6], "LAK": [-65.6, -65.8, -98.0], "HSE06": [-65.3, -65.7, -98.5]}}, {"nucleus": "¹⁷O of atom 122", "neighbours_(and_how_many_O_each_metal_has)": "Ga at 1.83 Å (4 O), Ga at 1.91 Å (3 O), Ga at 1.92 Å (4 O)", "from_the_defect_Å": 2.87, "in_the_perfect_film": "Ga at 1.83 Å (4 O), Ga at 1.90 Å (4 O), Ga at 1.91 Å (5 O)", "moved_from_there_Å": 0.08, "spin_in_s,_p_and_d": {"r²SCAN": "0.009 0.046 0.000", "LAK": "0.009 0.049 0.000", "HSE06": "0.009 0.046 0.000"}, "isotropic_coupling_MHz": {"r²SCAN": -82, "LAK": -83, "HSE06": -84}, "principal_values_MHz": {"r²SCAN": [-72, -72, -101], "LAK": [-73, -73, -101], "HSE06": [-74, -75, -104]}}, {"nucleus": "⁶⁹Ga of atom 39", "neighbours": "O at 1.82, 1.89, 1.90 and 1.92 Å; nearest metal Zn at 3.03 Å", "from_the_defect_Å": 4.65, "in_the_perfect_film": "O at 1.80, 1.88, 1.90 and 1.92 Å; nearest metal Zn at 3.08 Å", "moved_from_there_Å": 0.05, "spin_in_s,_p_and_d": {"r²SCAN": "0.005 0.004 0.002", "LAK": "0.005 0.004 0.002", "HSE06": "0.005 0.004 0.002"}, "isotropic_coupling_MHz": {"r²SCAN": 105, "LAK": 94, "HSE06": 91}, "principal_values_MHz": {"r²SCAN": [101, 102, 112], "LAK": [90, 90, 101], "HSE06": [87, 88, 98]}}, {"nucleus": "¹¹⁵In of atom 11", "neighbours": "O at 2.12, 2.15, 2.21, 2.22, 2.27 and 2.27 Å; nearest metal Ga at 2.99 Å", "from_the_defect_Å": 4.83, "in_the_perfect_film": "O at 2.11, 2.16, 2.16, 2.17, 2.26 and 2.27 Å; nearest metal Ga at 3.19 Å", "moved_from_there_Å": 0.11, "spin_in_s,_p_and_d": {"r²SCAN": "0.002 0.001 0.001", "LAK": "0.002 0.001 0.001", "HSE06": "0.002 0.001 0.001"}, "isotropic_coupling_MHz": {"r²SCAN": 77.5, "LAK": 62.3, "HSE06": 65.3}, "principal_values_MHz": {"r²SCAN": [75.3, 75.7, 81.3], "LAK": [60.0, 60.3, 66.5], "HSE06": [63.2, 63.5, 69.1]}}, {"nucleus": "⁶⁷Zn of atom 57", "neighbours": "O at 1.89, 2.01, 2.02, 2.07 and 2.41 Å; nearest metal Zn at 2.72 Å", "from_the_defect_Å": 4.25, "in_the_perfect_film": "O at 1.88, 2.00, 2.04, 2.06 and 2.36 Å; nearest metal Zn at 2.70 Å", "moved_from_there_Å": 0.04, "spin_in_s,_p_and_d": {"r²SCAN": "0.002 0.001 0.001", "LAK": "0.002 0.001 0.001", "HSE06": "0.002 0.001 0.001"}, "isotropic_coupling_MHz": {"r²SCAN": 9.3, "LAK": 8.5, "HSE06": 8.6}, "principal_values_MHz": {"r²SCAN": [8.7, 9.3, 10.1], "LAK": [7.9, 8.4, 9.2], "HSE06": [8.0, 8.4, 9.2]}}], "ESR_pattern's_standard_deviation_mT": {"whole": {"r²SCAN": 125.7, "LAK": 131.6, "HSE06": 129.4}, "without_the_nucleus_that_adds_most": {"r²SCAN": 10.3, "LAK": 8.3, "HSE06": 8.3}}, "run_times": ["r²SCAN single point with spin, and hyperfine couplings, in VASP (170 atoms): 1,575 s on 16 vCPUs (Intel Xeon).", "LAK single point with spin, and hyperfine couplings, in VASP (170 atoms): 3,220 s on 16 vCPUs (Intel Xeon).", "HSE06 single point with spin, and hyperfine couplings, in VASP (170 atoms): 4,522 s on 32 vCPUs (AMD EPYC)."]}